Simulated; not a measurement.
{"formula": "BaBi6O4(AsO4)4", "space_group": "P-1", "property": "band gap under pressure", "method": {"name": "r²SCAN, from cells of slightly less and more volume with the shape and atoms relaxed, at 0 K", "program": "dft", "known_error": "In our tests of r²SCAN on nine mostly stiff crystals without moments, the gap's dE/d ln V was on average 1.0 eV from the measured one and its dE/dP 7 meV per GPa, though a soft crystal's error per GPa can be many times that."}, "notes": ["The slopes leave out spin–orbit coupling, which can change them.", "The remaining notes are on the crystal's structure and ground state.", "With spin–orbit coupling a gap in r²SCAN is usually too narrow, so it needn't be nearer the real one than the gap without."], "caution": "The crystal's structure or ground state is in some doubt; see the notes after the results.", "values": {"gap_slope_with_pressure_meV_per_GPa": 38.4, "gap_slope_with_log_volume_eV": -2.05, "least_direct_gap_slope_with_log_volume_eV": -2.43, "hydrostatic_bulk_modulus_GPa": 53.4}, "structure": {"cell": {"a": 7.19, "b": 7.91, "c": 9.37, "alpha": 107.18, "beta": 93.46, "gamma": 111.48}, "sites": [["Ba", "1a", 0, 0, 0], ["Bi", "2i", 0.2032, 0.708, 0.6699], ["Bi", "2i", 0.3324, 0.1178, 0.5131], ["Bi", "2i", 0.4393, 0.7959, 0.0802], ["As", "2i", 0.0453, 0.2752, 0.7547], ["As", "2i", 0.3554, 0.4075, 0.2647], ["O", "2i", 0.0583, 0.7961, 0.4318], ["O", "2i", 0.1273, 0.2669, 0.2885], ["O", "2i", 0.135, 0.8212, 0.1513], ["O", "2i", 0.157, 0.5188, 0.8312], ["O", "2i", 0.2149, 0.1702, 0.7555], ["O", "2i", 0.3348, 0.9061, 0.8969], ["O", "2i", 0.3606, 0.3246, 0.0773], ["O", "2i", 0.3849, 0.6408, 0.3164], ["O", "2i", 0.4455, 0.9693, 0.6326], ["O", "2i", 0.4608, 0.6149, 0.6299]], "relaxed_in": "r²SCAN", "starting_structure": "a guess, made by putting other elements into another crystal's structure, and relaxing or resizing it with learned potentials"}, "ground_state": {"method": "r²SCAN", "program": "dft", "energy_above_hull_meV_per_atom": 0, "band_gap_eV": 3.88, "band_gap_with_spin_orbit_eV": 3.38, "magnetic_order": "none"}, "notes_on_the_results": {"notes": ["With 2% less and more volume (steps of 0.02 in ln V), and the shape and atoms relaxed, the pressure changes by +1.13 and −1.00 GPa, which is a bulk modulus of 53.4 GPa. Each 1% of volume changes a by 0.36%, b by 0.36% and c by 0.27%, and the angles too.", "The r²SCAN gap changes by +41 meV when squeezed and by −41 meV when stretched, so dE/d ln V is −2.05 eV and dE/dP is 38.4 meV per GPa.", "The least direct gap changes by +48 meV when squeezed and by −49 meV when stretched, so its dE/d ln V is −2.43 eV and its dE/dP is 45.4 meV per GPa.", "The remaining notes are on the crystal's structure and ground state.", "The ground state's band edges weren't searched for again with spin–orbit coupling, so its gap with that may be too wide.", "Without spin–orbit coupling, a wide gap in r²SCAN of an oxide of Bi is typically within about 10% of the measured edge of absorption."]}, "run_times": {"this_property": ["r²SCAN relaxation in a fixed cell, 11 runs (31 atoms, 100 k-points): from 41 s (5 steps) to 4.9 min (8 steps) on 16 vCPUs, summing to 24 min.", "r²SCAN single point with band energies, 3 runs (31 atoms, 24 k-points, bands at 57 k-points): 13 to 38 s each on 16 vCPUs, summing to 80 s.", "Together these used 6.7 vCPU-hours."]}}